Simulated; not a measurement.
{"formula": "Hf3N2", "space_group": "R-3m", "property": "Bader charges", "method": {"name": "r²SCAN, with Bader's analysis of the density", "program": "our DFT code", "known_error": "In our tests on over 100 crystals, our DFT code's and VASP's mean charges of an element differed by 0.01 e in the median, and by about 0.3 e at most, in perchlorates, where our DFT code's match a calculation with all the electrons."}, "notes": ["A Bader charge is not an oxidation state: in a salt it's usually smaller, and in an alloy it also counts how the atoms share the space.", "Our own script averages the atoms' charges, and gives any maximum of the density on a bond between two like atoms of a non-metal or metalloid to those atoms.", "Electrons between the atoms, as in an electride, count as an atom's unless the density has a maximum there.", "The values leave out spin–orbit coupling."], "caution": "Some of these results are doubtful; see the notes after them.", "values": {"mean_charges_e": {"Hf": null, "N": -1.96}, "mean_basin_volumes_Å3": {"Hf": 14.4, "N": 12.1}, "electrons_outside_the_atoms_per_formula_unit": null}, "structure": {"cell": {"a": 3.209, "c": 23.318}, "sites": [["Hf", "3a", 0, 0, 0], ["Hf", "6c", 0, 0, 0.2205], ["N", "6c", 0, 0, 0.388]], "relaxed_in": "r²SCAN", "starting_structure": "a calculated one from the Materials Project"}, "ground_state": {"method": "r²SCAN", "program": "our DFT code", "energy_above_hull_meV_per_atom": 0, "magnetic_order": "none"}, "notes_on_the_results": {"notes": ["The density has maxima away from the nuclei, whose 0.40 electrons per formula unit belong to no atom.", "Some are so faint that a small change of the density could remove them. Hf has +1.44 e with them and about +1.31 without, so its charge is not settled.", "The basins leave out 3% of the cell, where the density is under 0.001 electrons per bohr³ or belongs to no atom.", "The remaining notes are on the crystal's structure and ground state.", "Learned potentials relaxed some other structures of this formula and put them higher, and DFT didn't calculate them, so one may still be lower."]}, "run_times": {"this_property": ["Our DFT code, r²SCAN single point with Bader charges (5 atoms, 1,350 k-points): 17 s on 4 vCPUs (AMD EPYC)."]}}